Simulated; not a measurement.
{"title": "Co-reactant's ligand exchange, on α-cristobalite SiO₂(101) with 4.9 single silanols per nm²: first AlMe₂Cl monomer binds at O–H and loses Me as CH₄; and in this step H₂O replaces the grafted group's Cl with OH, releasing HCl", "sort": "co-reactant's ligand exchange", "process": "Steps of this sort occur in a co-reactant's half-cycle of atomic layer deposition. These molecules and this surface are one of many combinations that were calculated for comparison, and need not be a working process.", "equation": "O–AlMeCl* + H₂O → O–AlMe(OH)* + HCl", "notation": "A star marks what is bound to the surface. The atoms before a grafted atom count the surface's hydrogens that its ligands have taken, and it may be bonded to more. Me is methyl.", "surface": "α-cristobalite SiO₂(101) with 4.9 single silanols per nm², carrying the product of O–H* + AlMe₂Cl → O–AlMeCl* + CH₄. Its Al atom is bonded to one O and one OH of the face's own", "molecules": ["AlMe₂Cl, chlorodimethylaluminium (DMAC)", "H₂O, water", "HCl, hydrogen chloride"], "series": [{"series": "on α-cristobalite SiO₂(101) with 4.9 single silanols per nm²: first AlMe₂L binds at O–H and loses Me as CH₄; and in this step H₂O replaces the grafted group's L with OH, releasing HL", "what_changes": "the ligand L", "here": "Cl"}, {"series": "on α-cristobalite SiO₂(101) with 4.9 single silanols per nm²: first AlMe₂Cl monomer binds at O–H and loses Me as CH₄; and in this step H₂O replaces the grafted group's L with OH, releasing HL", "what_changes": "which ligand L reacts", "here": "Cl"}, {"series": "on α-cristobalite SiO₂(101) with 4.9 single silanols per nm²: first AlMe₂Cl monomer binds at O–H and loses Me as CH₄; and in this step HY replaces the grafted group's Cl with Y, releasing HCl", "what_changes": "the molecule HY", "here": "H₂O"}], "method": {"slab": "The slab was cut from the bulk crystal, with two sheets of tetrahedra. Its lowest layers are held at the bulk's places, and their cut bonds are capped with H. Its top was annealed with the learned potential PET-MAD-S 1.6, and r²SCAN+rVV10 then chose among several forms. The cell has r²SCAN+rVV10's own lattice constants. For this record DFT relaxed all but the 40 held atoms of the slab's 117 (AlSi₃₂CH₁₈O₆₄Cl), in a periodic cell of 12.86 by 12.86 Å at 99° (1.63 nm²) that is 25 Å high. Any DFT that went into making the slab beforehand, as for its lattice constants, was done in our DFT code, another plane-wave PAW code.", "dft": "Plane-wave PAW DFT in VASP 6.6.1, with a cutoff of 500 eV, the Γ point alone, Gaussian smearing of 0.01 eV and a dipole correction. Each gas is one molecule in a box, at the same cutoff. The PAW datasets are VASP's Al, C_GW_new, Cl_h, H_GW, O_GW_new and Si, whose projectors are applied in real space on slabs. Structures were converged on r²SCAN+rVV10's own forces, to 0.03 eV/Å unless a doubt says otherwise, by our optimiser, in which a learned potential only chooses the next point. Each energy is then a single point from a fresh start, with its total moment held at a whole number. Where a closed shell on a slab had orbitals that polarise easily, or a narrow gap, a start with opposed moments was tried too, and a triplet if that won, if the gap was narrow or, in r²SCAN+rVV10, if one atom had filled and empty levels close together. A molecule with a small gap was tried at other total moments. Other methods began from r²SCAN+rVV10's moments, and on a slab kept an open shell's total. The lowest state is given, and that search can miss a lower one. The values in HSE06-D3(BJ), rev-vdW-DF2 and RPBE are such single points on r²SCAN+rVV10's structures, and not those methods' own minima or saddles. RPBE has no dispersion term, so can put a state that dispersion binds, as it does a large adsorbed molecule, far too high. Short launches in RPBE start each run, seed its spins, and print the charges of r²SCAN+rVV10's orbitals, which they then hold still. Their energies and forces, of which VASP can warn, aren't used.", "search": "Paths were searched with the potential PET-MAD (PET-MAD-S 1.6, learned from r²SCAN without spin), with D3(BJ) added. From 3 choices of reacting atoms it relaxed 212 poses with the bonds half made, tried to climb from 33 of them to saddles, and drove the bonds from 20 other starts, and found 13 paths, repeats included. The choices were of these sorts: at the grafted Al, with the molecule's hydrogen going straight to the Cl; at the grafted Al, with the molecule's proton passed on by an OH bonded to one Si; at the grafted Al, with the molecule's proton passed on by an OH bonded to one Al and one Si. A second learned potential made 164 further searches for saddles and relaxed 200 poses of the adsorbed gas. 7 of the lowest paths were then tried in DFT. The record gives one that runs downhill from the gas if there is one, and otherwise the lowest, preferring those without side reactions. Each saddle has a negative curvature in DFT, and was followed down on both sides. A lower path, or another reaction altogether, may exist. Any barrier between the gas and the path's start wasn't searched for in DFT.", "clusters": "A value “on a cluster” is the slab's in HSE06-D3(BJ), plus the named method's less HSE06-D3(BJ)'s on CH10AlClO3Si, which is cut from each structure around the reacting atoms, with H on its 4 cut bonds. A gas is its own cluster. Those runs are PySCF's, all-electron and scalar-relativistic (X2C), with density fitting and no counterpoise correction. The functionals are in x2c-TZVPPall with added diffuse functions, and the VV10 and rVV10 terms are evaluated on densities that were converged without them. CCSD(T) is on restricted Hartree–Fock orbitals in x2c-TZVPPall, with a frozen core, and without the empty natural orbitals that MP2 and HSE06 hardly fill. MP2 adds those orbitals and the step to x2c-QZVPPall with diffuse functions, without extrapolating. Whatever the cluster leaves out, such as most of a molecule's binding by dispersion, stays the hybrid's. As a test of the cut, the change from r²SCAN+rVV10 to HSE06-D3(BJ) in the barrier differs by 0.03 eV between cluster and slab, or 2% of that value. In six other cases, ωB97M-V's values on a cluster lay a mean 0.07 eV (6%) from its values on the whole slab in our DFT code, mostly binding more, and 0.19 eV (25%) for one adsorption.", "zero_point_terms": "They are harmonic, from the vibrations of 12 atoms at and around the reacting bonds, with all the others held. Each is for r²SCAN+rVV10's own states, and needn't suit a method whose value is between others. DFT's are from central differences of 0.03 Å, which soften the turning of an X–H, so that a free H₂'s or HF's reads up to about 200i cm⁻¹. "}, "known_errors": ["This sort of step missed our check against measurements. Against 4 measured apparent activation energies, of silanes with silica's OH and of water with Al–CH₃, with zero-point terms added, r²SCAN+rVV10 was off by 0.27 eV on average (31% of their mean size), and too low in 2. On the same structures the error was 0.26 eV (30%) in HSE06-D3(BJ), 0.28 eV (33%) in rev-vdW-DF2, 0.48 eV (56%) in RPBE. Of 5 differences over 0.3 eV between those cases, r²SCAN+rVV10 had the right sign in 3, and was off by 0.45 eV (55%) on average. One reference was measured in supercritical CO₂, and one is our slope through two measured rates. No barrier of a metal precursor, or on a nitride, was checked. As a rough test of energies, one molecule's ligand exchanges in r²SCAN+rVV10 released this share of a whole cycle's measured heat, which includes the film's condensation: 72% for Al₂O₃. These checks, and any counts of repeated searches, are from calculations in our DFT code, another code. On our DFT code's structures for 81 cases, VASP's barriers and energies differed from that code's by a mean 0.016 eV in r²SCAN+rVV10 (1.4% of their mean size), by 0.009 eV or less in HSE06-D3(BJ) and RPBE (under 1%), and by 0.031 eV in rev-vdW-DF2 (3%). In the 38 quickest of 64 cases that were repeated whole, r²SCAN+rVV10's values differed by a median 0.013 eV (1%). But three of those searches ended with another path or site, and had values up to fourfold, or 1.5 eV, apart.", "In 97 random steps of this kind, searched with one potential, a second search with twice the tries found a path more than 0.1 eV lower, or one with no barrier, in 16, where barriers averaged 0.9 eV. Three slower ones hadn't ended, and neither search can find a mechanism that wasn't among its routes.", "In our DFT code, a finer k-mesh moved barriers and reaction energies by under 0.01 eV on average (under 1%), and by 0.17 eV at most.", "Energies are electronic ones, extrapolated to no smearing, with no zero-point, thermal or entropy terms and no spin–orbit coupling. They hold for this slab and coverage, and the slab's size wasn't varied for this case."], "doubts": ["Some of these results are doubtful; see the notes after them."], "reacting_bonds": {"site_and_mechanism": "at the grafted Al, with the molecule's hydrogen going straight to the Cl", "bonds_to_form": ["H119–Cl117", "Al112–O118"], "bonds_to_break": ["O118–H119"], "bonds_free_to_break_or_stay": ["Al112–Cl117"]}, "outcome": "Three saddles were found on the path.", "values": [{"quantity": "barrier", "definition": "The energy of saddle 2 less that of the adsorbed complex. It's the path's largest rise from a minimum to a later saddle. The path itself starts 0.54 eV above the latter, and no barrier between those two was calculated.", "eV": {"r²SCAN+rVV10": 1.29, "CCSD(T) on a cluster": 1.41, "HSE06-D3(BJ)": 1.37, "rev-vdW-DF2": 1.25, "RPBE": 1.43, "ωB97M-V on a cluster": 1.36}, "agreement": "The slab's 3 methods with dispersion span 0.12 eV, or 9% of r²SCAN+rVV10's value.", "zero_point_term_to_add_eV": {"r²SCAN+rVV10": -0.03}}, {"quantity": "saddle's energy from the gas", "definition": "The energy of saddle 2 less that of the reactants apart. It's negative where the saddle lies below the gas's level.", "eV": {"r²SCAN+rVV10": 0.14, "CCSD(T) on a cluster": 0.35, "HSE06-D3(BJ)": 0.26, "rev-vdW-DF2": 0.22, "RPBE": 0.61, "ωB97M-V on a cluster": 0.26}, "agreement": "The slab's 3 methods with dispersion agree on the sign, and span 0.12 eV, or 86% of r²SCAN+rVV10's value. RPBE, without dispersion, has the same sign as r²SCAN+rVV10.", "zero_point_term_to_add_eV": {"r²SCAN+rVV10": 0.08}}, {"quantity": "reverse barrier", "definition": "The energy of saddle 2 less that of intermediate 5. It's the largest such rise on the way back from the path's end. In CCSD(T) on a cluster, RPBE and ωB97M-V on a cluster, another of the path's saddles or minima gives a larger value, which is the one given.", "eV": {"r²SCAN+rVV10": 0.36, "CCSD(T) on a cluster": 0.48, "HSE06-D3(BJ)": 0.38, "rev-vdW-DF2": 0.41, "RPBE": 0.56, "ωB97M-V on a cluster": 0.39}, "agreement": "The slab's 3 methods with dispersion span 0.05 eV, or 14% of r²SCAN+rVV10's value.", "zero_point_term_to_add_eV": {"r²SCAN+rVV10": 0.08}}, {"quantity": "adsorption energy", "definition": "The energy of the adsorbed complex less that of the reactants apart. It's negative where the gas binds. The value includes a change of the surface's own, in which O105–Al112 parted. Only places near the reacting sites were searched.", "eV": {"r²SCAN+rVV10": -1.14, "CCSD(T) on a cluster": -1.06, "HSE06-D3(BJ)": -1.11, "rev-vdW-DF2": -1.02, "RPBE": -0.82, "ωB97M-V on a cluster": -1.09}, "agreement": "The slab's 3 methods with dispersion agree on the sign, and span 0.12 eV, or 11% of r²SCAN+rVV10's value. RPBE, without dispersion, has the same sign as r²SCAN+rVV10.", "zero_point_term_to_add_eV": {"r²SCAN+rVV10": 0.11}}, {"quantity": "reaction energy", "definition": "The energy of the products apart less that of the reactants apart. It's negative where the step releases energy. The surface after was relaxed from this path's end, and may not be in its lowest form.", "eV": {"r²SCAN+rVV10": 0.14, "CCSD(T) on a cluster": 0.14, "HSE06-D3(BJ)": 0.22, "rev-vdW-DF2": 0.13, "RPBE": 0.12, "ωB97M-V on a cluster": 0.16}, "agreement": "The slab's 3 methods with dispersion agree on the sign, and span 0.09 eV, or 64% of r²SCAN+rVV10's value. RPBE, without dispersion, has the same sign as r²SCAN+rVV10.", "zero_point_term_to_add_eV": {"r²SCAN+rVV10": -0.06}}, {"quantity": "reaction energy before anything leaves", "definition": "The energy of the path's end less that of the reactants apart.", "eV": {"r²SCAN+rVV10": -0.16, "CCSD(T) on a cluster": -0.14, "HSE06-D3(BJ)": -0.07, "rev-vdW-DF2": -0.14, "RPBE": 0.05, "ωB97M-V on a cluster": -0.13}, "agreement": "The slab's 3 methods with dispersion agree on the sign, and span 0.09 eV, or 56% of r²SCAN+rVV10's value. RPBE, without dispersion, has the opposite sign to r²SCAN+rVV10.", "zero_point_term_to_add_eV": {"r²SCAN+rVV10": 0.0}}, {"quantity": "desorption energy of what leaves", "definition": "The energy of the products apart less that of the path's end. It includes the surface's relaxation afterwards, and no barrier to it was searched for.", "eV": {"r²SCAN+rVV10": 0.3, "CCSD(T) on a cluster": 0.28, "HSE06-D3(BJ)": 0.29, "rev-vdW-DF2": 0.27, "RPBE": 0.07, "ωB97M-V on a cluster": 0.29}, "agreement": "The slab's 3 methods with dispersion agree on the sign, and span 0.03 eV, or 10% of r²SCAN+rVV10's value. RPBE, without dispersion, has the same sign as r²SCAN+rVV10.", "zero_point_term_to_add_eV": {"r²SCAN+rVV10": -0.06}}], "rate_constants": {"about": "log₁₀ of rates in s⁻¹ over one saddle at one site, by harmonic transition-state theory. Each takes its method's energies, and r²SCAN+rVV10's quantum vibrations of the atoms that the zero-point terms cover, with those under 50 cm⁻¹ raised to that. The spread is that of the methods with dispersion. It isn't the whole error, since tunnelling, other paths, anharmonic motion and the other atoms' entropy are left out. None is given where a barrier is too low for the theory, or from a molecule that the method binds by under 3kT. They haven't been checked against measurements, and aren't rates of growth or etching.", "tables": [{"of": "From the gas over saddle 2. It's for a free site and an ideal gas at 1 Torr, and holds while adsorbed molecules mostly desorb again. None is given where they would mostly fill the site.", "rates": [{"celsius": 200, "log10_per_second": {"r²SCAN+rVV10": null, "CCSD(T) on a cluster": -2.5, "HSE06-D3(BJ)": null, "rev-vdW-DF2": -1.2, "RPBE": -5.4, "ωB97M-V on a cluster": null}}, {"celsius": 300, "log10_per_second": {"r²SCAN+rVV10": 0.0, "CCSD(T) on a cluster": -1.8, "HSE06-D3(BJ)": -1.0, "rev-vdW-DF2": -0.7, "RPBE": -4.1, "ωB97M-V on a cluster": -1.0}, "spread_in_decades": 1.8}, {"celsius": 400, "log10_per_second": {"r²SCAN+rVV10": 0.3, "CCSD(T) on a cluster": -1.2, "HSE06-D3(BJ)": -0.6, "rev-vdW-DF2": -0.3, "RPBE": -3.2, "ωB97M-V on a cluster": -0.6}, "spread_in_decades": 1.5}]}, {"of": "From the adsorbed complex over saddle 2. The molecule can desorb instead, so this doesn't rank gases by how readily they react.", "rates": [{"celsius": 100, "log10_per_second": {"r²SCAN+rVV10": -4.6, "CCSD(T) on a cluster": -6.2, "HSE06-D3(BJ)": -5.7, "rev-vdW-DF2": -4.0, "RPBE": -6.5, "ωB97M-V on a cluster": -5.5}, "spread_in_decades": 2.2}, {"celsius": 200, "log10_per_second": {"r²SCAN+rVV10": -0.9, "CCSD(T) on a cluster": -2.3, "HSE06-D3(BJ)": -1.8, "rev-vdW-DF2": -0.5, "RPBE": -2.5, "ωB97M-V on a cluster": -1.7}, "spread_in_decades": 1.8}, {"celsius": 300, "log10_per_second": {"r²SCAN+rVV10": 1.4, "CCSD(T) on a cluster": 0.3, "HSE06-D3(BJ)": 0.7, "rev-vdW-DF2": 1.8, "RPBE": 0.1, "ωB97M-V on a cluster": 0.8}, "spread_in_decades": 1.5}, {"celsius": 400, "log10_per_second": {"r²SCAN+rVV10": 3.0, "CCSD(T) on a cluster": 2.1, "HSE06-D3(BJ)": 2.4, "rev-vdW-DF2": 3.4, "RPBE": 1.9, "ωB97M-V on a cluster": 2.5}, "spread_in_decades": 1.3}]}, {"of": "Backwards from intermediate 5 over saddle 2. The molecule can desorb instead, so this doesn't rank gases by how readily they react. In RPBE another saddle or minimum gives a larger rise, so there the step is probably slower.", "rates": [{"celsius": 100, "log10_per_second": {"r²SCAN+rVV10": 5.8, "CCSD(T) on a cluster": 4.5, "HSE06-D3(BJ)": 5.5, "rev-vdW-DF2": 5.2, "RPBE": null, "ωB97M-V on a cluster": 5.6}, "spread_in_decades": 1.3}, {"celsius": 200, "log10_per_second": {"r²SCAN+rVV10": 7.0, "CCSD(T) on a cluster": 6.0, "HSE06-D3(BJ)": 6.8, "rev-vdW-DF2": 6.5, "RPBE": null, "ωB97M-V on a cluster": 6.9}, "spread_in_decades": 1.0}, {"celsius": 300, "log10_per_second": {"r²SCAN+rVV10": 7.8, "CCSD(T) on a cluster": 7.0, "HSE06-D3(BJ)": 7.6, "rev-vdW-DF2": 7.4, "RPBE": null, "ωB97M-V on a cluster": 7.7}, "spread_in_decades": 0.8}, {"celsius": 400, "log10_per_second": {"r²SCAN+rVV10": 8.3, "CCSD(T) on a cluster": 7.6, "HSE06-D3(BJ)": 8.2, "rev-vdW-DF2": 8.0, "RPBE": null, "ωB97M-V on a cluster": 8.2}, "spread_in_decades": 0.7}]}]}, "notes": ["Where two minima follow each other on the path, the saddle between them wasn't located. They can differ in conformation or in bonding.", "A separate search over sites and conformers found no product of this equation alone that lies more than 0.05 eV below this path's.", "HSE06-D3(BJ)'s exact exchange is on VASP's coarser grid (PRECFOCK = Fast). "], "states": {"about": "All of these are r²SCAN+rVV10's, unless a key names another method. An atom's number is its place in the cell, and a bonded neighbour is any atom within about 1.3 times the sum of the covalent radii, which at a saddle can be a mere contact. Energies count from the surface before the step, with any arriving gas far away. An imaginary wavenumber is from DFT's curvature along a direction that the optimiser's model gave, so its size is roughly a lower limit. Stiff vibrations are the harmonic ones above 1300 cm⁻¹, of the atoms around the reacting bonds alone. A slab's gap and edges are those of the whole thin slab at its k-points, surface states and underside included, so they aren't the material's own. Where a molecule has no bound empty level, its LUMO is a state of its box. The dipole is the whole cell's, and is positive where its positive end is on top. Bader's charges are from VASP's smooth valence density, in basins that critic2 found, and in tests lay up to 0.23 e from those of our DFT code (about 6% of Si's, and 10% of H's). ", "in_order": [{"state": "the surface before the step", "is": "a minimum", "lengths_Å": {"Al112–Cl117": 2.15}, "stiff_vibrations_per_cm": [1439, 1440, 3009, 3088, 3090, 3502], "bonded_neighbours_Å": {"Al112": "O98 1.73, O105 1.95, C113 1.93, Cl117 2.15", "Cl117": "Al112 2.15"}, "bader_charges_e": {"Al112": 2.4, "Cl117": -0.8}, "gap_eV": {"r²SCAN+rVV10": 5.51, "HSE06-D3(BJ)": 6.39}, "band_edges_from_the_vacuum_eV": {"r²SCAN+rVV10": {"highest_filled": -7.32, "lowest_empty": -1.82}, "HSE06-D3(BJ)": {"highest_filled": -7.99, "lowest_empty": -1.6}}, "dipole_e_Å": -0.3}, {"state": "the arriving gas", "is": "a molecule of H₂O", "lengths_Å": {"O118–H119": 0.96}, "stiff_vibrations_per_cm": [1629, 3778, 3882], "bonded_neighbours_Å": {"O118": "H119 0.96, H120 0.96", "H119": "O118 0.96"}, "bader_charges_e": {"O118": -1.25, "H119": 0.62}, "homo_lumo_gap_eV": {"r²SCAN+rVV10": 7.19, "HSE06-D3(BJ)": 7.95}}, {"state": "the adsorbed complex", "is": "a minimum off the path, the lowest that was found with the gas whole, which may lie at another site", "energy_eV": -1.14, "lengths_Å": {"O118–H119": 0.99, "O118–Al112": 1.88, "H120–O106": 1.75}, "bonded_neighbours_Å": {"O106": "H109 0.97, Si82 1.63", "Al112": "O98 1.71, O118 1.88, C113 1.93, Cl117 2.19", "O118": "H119 0.99, H120 0.99, Al112 1.88", "H119": "O118 0.99", "H120": "O118 0.99"}, "bader_charges_e": {"O106": -1.48, "Al112": 2.4, "O118": -1.43, "H119": 0.72, "H120": 0.69, "sum over the atoms from the gas": -0.03}, "gap_eV": {"r²SCAN+rVV10": 5.61, "HSE06-D3(BJ)": 6.46}, "dipole_e_Å": -0.15, "other_bonds_since_the_reactants": "O105–Al112 parted"}, {"state": "the path's start", "is": "a minimum", "energy_eV": -0.61, "lengths_Å": {"H119–Cl117": 3.42, "Al112–O118": 4.48, "O118–H119": 0.98, "Al112–Cl117": 2.16}}, {"state": "saddle 1", "is": "a saddle", "energy_eV": -0.21, "lengths_Å": {"H119–Cl117": 2.61, "Al112–O118": 3.28, "O118–H119": 0.96, "Al112–Cl117": 2.17}, "angles_deg": {"O118–H119–Cl117": 121, "Al112–Cl117–H119": 84, "H119–O118–Al112": 78, "Cl117–Al112–O118": 69}, "bonded_neighbours_Å": {"Al112": "O98 1.72, O105 1.97, C113 1.93, Cl117 2.17", "Cl117": "Al112 2.17", "O118": "H120 0.96, H119 0.96", "H119": "O118 0.96"}, "bader_charges_e": {"Al112": 2.4, "Cl117": -0.8, "O118": -1.27, "H119": 0.66}, "gap_eV": {"r²SCAN+rVV10": 5.57, "HSE06-D3(BJ)": 6.42}, "dipole_e_Å": 0.05}, {"state": "intermediate 1", "is": "a minimum", "energy_eV": -0.41, "lengths_Å": {"H119–Cl117": 2.75, "Al112–O118": 2.1, "O118–H119": 0.97, "Al112–Cl117": 2.2}}, {"state": "intermediate 2", "is": "a minimum", "energy_eV": -0.49, "lengths_Å": {"H119–Cl117": 2.68, "Al112–O118": 2.07, "O118–H119": 0.97, "Al112–Cl117": 2.21}}, {"state": "saddle 2", "is": "a saddle", "energy_eV": 0.14, "lengths_Å": {"H119–Cl117": 1.85, "Al112–O118": 1.88, "O118–H119": 1.03, "Al112–Cl117": 3.12}, "angles_deg": {"O118–H119–Cl117": 146, "Al112–Cl117–H119": 47, "H119–O118–Al112": 101, "Cl117–Al112–O118": 62}, "bonded_neighbours_Å": {"Al112": "O98 1.73, O118 1.88, O105 1.97, C113 1.93", "Cl117": "none", "O118": "H120 0.97, H119 1.03, Al112 1.88", "H119": "O118 1.03"}, "bader_charges_e": {"Al112": 2.42, "Cl117": -0.74, "O118": -1.41, "H119": 0.66}, "gap_eV": {"r²SCAN+rVV10": 5.25, "HSE06-D3(BJ)": 6.04}, "dipole_e_Å": -0.26}, {"state": "intermediate 3", "is": "a minimum", "energy_eV": -0.13, "lengths_Å": {"H119–Cl117": 1.69, "Al112–O118": 1.79, "O118–H119": 1.1, "Al112–Cl117": 4.08}}, {"state": "intermediate 4", "is": "a minimum", "energy_eV": -0.07, "lengths_Å": {"H119–Cl117": 1.57, "Al112–O118": 1.79, "O118–H119": 1.18, "Al112–Cl117": 3.95}}, {"state": "saddle 3", "is": "a saddle", "energy_eV": -0.05, "lengths_Å": {"H119–Cl117": 1.43, "Al112–O118": 1.77, "O118–H119": 1.36, "Al112–Cl117": 4.04}, "angles_deg": {"O118–H119–Cl117": 175, "Al112–Cl117–H119": 21, "H119–O118–Al112": 123, "Cl117–Al112–O118": 35}, "stiff_vibrations_per_cm": [1350, 1439, 1440, 3007, 3078, 3092, 3512, 3842], "bonded_neighbours_Å": {"Al112": "O98 1.72, O118 1.77, O105 1.96, C113 1.94", "Cl117": "H119 1.43", "O118": "H120 0.96, Al112 1.77", "H119": "Cl117 1.43"}, "bader_charges_e": {"Al112": 2.42, "Cl117": -0.59, "O118": -1.42, "H119": 0.5}, "gap_eV": {"r²SCAN+rVV10": 5.64, "HSE06-D3(BJ)": 6.48}, "dipole_e_Å": 0.05}, {"state": "intermediate 5", "is": "a minimum", "energy_eV": -0.22, "lengths_Å": {"H119–Cl117": 1.32, "Al112–O118": 1.77, "O118–H119": 1.71, "Al112–Cl117": 4.27}, "stiff_vibrations_per_cm": [1441, 1447, 2369, 3004, 3078, 3085, 3614, 3821], "bonded_neighbours_Å": {"Al112": "O98 1.72, O118 1.77, O105 1.95, C113 1.94", "Cl117": "H119 1.32", "O118": "H120 0.96, Al112 1.77", "H119": "Cl117 1.32"}, "bader_charges_e": {"Al112": 2.42, "Cl117": -0.45, "O118": -1.44, "H119": 0.41}, "gap_eV": {"r²SCAN+rVV10": 5.74, "HSE06-D3(BJ)": 6.61}, "dipole_e_Å": 0.01}, {"state": "the path's end", "is": "a minimum", "energy_eV": -0.16, "lengths_Å": {"H119–Cl117": 1.3, "Al112–O118": 1.74, "O118–H119": 2.86, "Al112–Cl117": 5.11}, "stiff_vibrations_per_cm": [1441, 1446, 2634, 3005, 3079, 3088, 3623, 3832], "bonded_neighbours_Å": {"Al112": "O98 1.73, O118 1.74, O105 1.98, C113 1.94", "Cl117": "H119 1.30", "O118": "H120 0.96, Al112 1.74", "H119": "Cl117 1.30"}, "bader_charges_e": {"Al112": 2.42, "Cl117": -0.39, "O118": -1.44, "H119": 0.36}, "gap_eV": {"r²SCAN+rVV10": 5.5, "HSE06-D3(BJ)": 6.4}, "dipole_e_Å": -0.23}, {"state": "the surface after the step", "is": "a minimum", "lengths_Å": {"Al112–O118": 1.74}, "stiff_vibrations_per_cm": [1441, 1447, 3005, 3078, 3088, 3615, 3872], "bonded_neighbours_Å": {"Al112": "O98 1.73, O118 1.74, O105 1.98, C113 1.94", "O118": "H120 0.96, Al112 1.74"}, "bader_charges_e": {"Al112": 2.42, "O118": -1.45}, "gap_eV": {"r²SCAN+rVV10": 5.53, "HSE06-D3(BJ)": 6.41}, "band_edges_from_the_vacuum_eV": {"r²SCAN+rVV10": {"highest_filled": -7.0, "lowest_empty": -1.47}, "HSE06-D3(BJ)": {"highest_filled": -7.71, "lowest_empty": -1.3}}, "dipole_e_Å": 0.05}, {"state": "the leaving gas", "is": "a molecule of HCl", "lengths_Å": {"H119–Cl117": 1.28}, "stiff_vibrations_per_cm": [2976], "bonded_neighbours_Å": {"Cl117": "H119 1.28", "H119": "Cl117 1.28"}, "bader_charges_e": {"Cl117": -0.29, "H119": 0.29}, "homo_lumo_gap_eV": {"r²SCAN+rVV10": 7.8, "HSE06-D3(BJ)": 8.31}}]}, "structures": {"about": "Positions in Å of the reacting groups and the atoms that hold them, with the vacuum along +z. The slab is periodic in its plane, so two bonded atoms may be printed a cell apart. The minima and saddles are r²SCAN+rVV10's.", "the path's start": "O98 1.64 11.30 13.85; O105 4.59 11.31 14.02; Al112 2.91 11.31 15.02; C113 3.09 9.77 16.18; Cl117 3.09 13.25 15.95; O118 -0.96 13.52 15.54; H119 -0.16 13.92 15.14; H120 -0.93 13.76 16.47", "saddle 1": "O98 1.64 11.32 13.80; O105 4.56 11.37 14.03; Al112 2.86 11.40 15.02; C113 3.07 9.93 16.25; Cl117 3.09 13.40 15.83; O118 0.04 12.49 16.29; H119 0.68 13.02 16.77; H120 -0.56 12.15 16.96", "saddle 2": "O98 1.62 11.24 13.82; O105 4.51 11.43 14.09; Al112 2.80 11.36 15.07; C113 3.29 9.94 16.28; Cl117 4.00 14.21 15.45; O118 1.83 12.61 16.08; H119 2.53 13.35 16.19; H120 1.16 13.02 15.51", "saddle 3": "O98 1.61 11.26 13.82; O105 4.56 11.36 14.06; Al112 2.86 11.20 15.01; C113 3.07 9.58 16.06; Cl117 4.29 14.97 15.22; O118 2.86 12.70 15.94; H119 3.61 13.79 15.62; H120 2.90 12.63 16.90", "the path's end": "O98 1.61 11.26 13.83; O105 4.57 11.51 14.10; Al112 2.82 11.60 15.02; C113 3.14 10.32 16.44; Cl117 2.49 16.48 16.51; O118 2.66 13.30 15.33; H119 1.72 15.99 15.58; H120 3.06 13.79 16.06"}, "notes_on_the_results": {"doubts": ["The path's start lies 0.54 eV above the adsorbed complex. No path up to it was converged, so a higher saddle may lie there. Or a much easier way may start from that complex."]}, "run_times": ["search for the lowest product with the learned potential PET-MAD and D3(BJ), 2 runs (120 to 122 atoms): 474 to 595 s each on 16 vCPUs (AMD EPYC, Intel Xeon).", "first guesses at the step's saddles with the learned potential PET-MAD and D3(BJ), 2 runs (120 to 122 atoms): 367 to 527 s each on 16 vCPUs (AMD EPYC, Intel Xeon).", "relaxations with a learned potential, and not DFT, 3 runs (117 to 120 atoms): 37 to 47 s each on one shared H100.", "checks of the proposed structures with the learned potential PET-MAD and D3(BJ), 3 runs (120 to 122 atoms): 36 to 254 s each on 8 vCPUs (AMD EPYC, Intel Xeon).", "search for the step's paths with the learned potential PET-MAD and D3(BJ) (120 atoms): 4,918 s on 16 vCPUs (Intel Xeon).", "searches for saddles and their ends with a learned potential, and not DFT, 3 runs (120 atoms): 47 to 487 s each on one shared H100.", "single points of a molecule or a capped cluster in HSE06-D3(BJ), ωB97M-V, r²SCAN+rVV10, in a triple-zeta basis, in PySCF, 10 runs (2 to 17 atoms): 7 to 90 s each on 8 vCPUs (AMD EPYC, Intel Xeon).", "CCSD(T) of a molecule or a capped cluster in a triple-zeta basis, with MP2 in a quadruple-zeta one, in PySCF, 4 runs (2 to 15 atoms): 6 to 115 s each on 8 vCPUs (AMD EPYC, Intel Xeon).", "CCSD(T) of a molecule or a capped cluster in a triple-zeta basis, with MP2 in a quadruple-zeta one, in PySCF, 6 runs (17 atoms): 212 to 285 s each on 16 vCPUs (AMD EPYC, Intel Xeon)."]}